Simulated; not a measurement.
{"formula": "Sr3Cu2Si2", "space_group": "C2/m", "property": "Bader charges", "method": {"name": "r²SCAN, with Bader's analysis of the density", "program": "our DFT code", "known_error": "In our tests on over 100 crystals, our DFT code's and VASP's mean charges of an element differed by 0.01 e in the median, and by about 0.3 e at most, in perchlorates, where our DFT code's match a calculation with all the electrons."}, "notes": ["Sites are numbered by element in the order of the structure's list, and are given only where an element's atoms differ by 0.05 e or more.", "A Bader charge is not an oxidation state: in a salt it's usually smaller, and in an alloy it also counts how the atoms share the space.", "Our own script averages the atoms' charges, and gives any maximum of the density on a bond between two like atoms of a non-metal or metalloid to those atoms.", "Electrons between the atoms, as in an electride, count as an atom's unless the density has a maximum there."], "structure": {"cell": {"a": 11.25, "b": 4.596, "c": 7.524, "beta": 112.31}, "sites": [["Sr", "2a", 0, 0, 0], ["Sr", "4i", 0.1827, 0, 0.6424], ["Cu", "4i", 0.3135, 0, 0.0804], ["Si", "4i", 0.4835, 0, 0.6506]], "relaxed_in": "r²SCAN", "starting_structure": "a calculated one from the Alexandria database"}, "values": {"mean_charges_e": {"Sr": 1.32, "Cu": -0.72, "Si": -1.27}, "charges_of_unlike_sites_e": {"Sr1": 1.38, "Sr2": 1.3}, "mean_basin_volumes_Å3": {"Sr": 20.9, "Cu": 24.3, "Si": 34.4}}, "ground_state": {"method": "r²SCAN", "program": "our DFT code", "energy_above_hull_meV_per_atom": 105, "magnetic_order": "none"}, "run_times": {"this_property": ["Our DFT code, r²SCAN single point with Bader charges (7 atoms, 525 k-points): 15 s on 16 vCPUs (Intel Xeon)."]}}